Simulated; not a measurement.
{"formula": "CoSc2O4", "space_group": "Fd-3m", "property": "band gap and magnetic moments under pressure", "method": {"name": "r²SCAN+U (U = 2.3 eV on Co), from cells of slightly less and more volume with the shape and atoms relaxed, at 0 K", "program": "dft", "known_error": "In our tests of r²SCAN on nine mostly stiff crystals without moments, the gap's dE/d ln V was on average 1.0 eV from the measured one and its dE/dP 7 meV per GPa, though a soft crystal's error per GPa can be many times that, and those tests say nothing of a magnet's slopes."}, "notes": ["The remaining notes are on the crystal's structure and ground state.", "In our tests on oxides, the gap in r²SCAN with a U missed measured ones by 0.5 eV on average, and was about as often too wide as too narrow.", "r²SCAN+U can choose the wrong magnetic order, or give one to a crystal that really has none."], "values": {"gap_slope_with_pressure_meV_per_GPa": -8.5, "gap_slope_with_log_volume_eV": 1.41, "least_direct_gap_slope_with_log_volume_eV": 1.38, "log_moment_slope_with_log_volume": 0.04, "hydrostatic_bulk_modulus_GPa": 165}, "structure": {"origin_choice": 2, "cell": {"a": 8.747}, "sites": [["Co", "8a", 0.125, 0.125, 0.125], ["Sc", "16d", 0.5, 0.5, 0.5], ["O", "32e", 0.2592, 0.2592, 0.2592]], "relaxed_in": "r²SCAN+U (U = 2.3 eV on Co)", "starting_structure": "a calculated one from the Open Quantum Materials Database"}, "ground_state": {"method": "r²SCAN+U", "program": "dft", "energy_above_hull_meV_per_atom": 35, "band_gap_eV": 3.71, "magnetic_order": "antiferromagnetic"}, "notes_on_the_results": {"notes": ["With 2% less and more volume (steps of 0.02 in ln V), and the shape and atoms relaxed, in the same magnetic order, the pressure changes by +3.44 and −3.17 GPa, which is a bulk modulus of 165 GPa.", "The r²SCAN+U gap changes by −32 meV when squeezed and by +25 meV when stretched, so dE/d ln V is 1.41 eV and dE/dP is −8.5 meV per GPa.", "The least direct gap changes by −30 meV when squeezed and by +25 meV when stretched, so its dE/d ln V is 1.38 eV and its dE/dP is −8.4 meV per GPa.", "The integral of the spin density's size, which is 0.43 μB per atom, changes by −0.08% when squeezed and by +0.08% when stretched, so d ln m/d ln V is 0.04."]}, "run_times": {"this_property": ["r²SCAN+U relaxation in a fixed cell, 6 runs (28 atoms, 108 k-points, spin-polarised): from 28 s (1 step) to 55 s (3 steps) on 16 vCPUs, summing to 3.9 min.", "r²SCAN+U single point with band energies, 3 runs (28 atoms, 108 k-points, bands at 48 k-points, spin-polarised): 37 to 43 s each on 16 vCPUs, summing to 2.0 min.", "Together these used 94 vCPU-minutes."]}}